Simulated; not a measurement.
{"formula": "Ca2Au8Sn", "space_group": "C2/m", "property": "plasma frequency and Fermi velocity", "method": {"name": "r²SCAN", "program": "The DFT code and BoltzTraP2 26.3.1", "known_error": "In our tests on 28 metals, its plasma frequencies missed the measured ones by 13% in the median and were mostly too high, most of all in the magnets Fe and FeSn, at 1.7 and 2.6 times the measured."}, "notes": ["BoltzTraP2 interpolated the bands from 2045 irreducible k-points. The sums over the Fermi surface are at 300 K, without spin–orbit coupling. The plasma frequency is Drude's, unscreened. All electrons are taken to have one mean free path λ, which isn't calculated. Correlations that make electrons heavier are left out."], "structure": {"cell": {"a": 16.097, "b": 5.723, "c": 5.003, "beta": 101.48}, "sites": [["Ca", "4i", 0.3825, 0, 0.4205], ["Au", "4g", 0, 0.2598, 0], ["Au", "4i", 0.18, 0, 0.6144], ["Au", "8j", 0.1764, 0.2462, 0.1191], ["Sn", "2c", 0, 0, 0.5]], "relaxed_in": "r²SCAN", "starting_structure": "a calculated one from the Alexandria database"}, "values": {"plasma_frequency_eV": 5.39, "rms_fermi_velocity_1e5_m_per_s": 8.59, "resistivity_times_mean_free_path_1e-16_ohm_m2": 15.4, "lowest_plasma_frequency_eV": 4.38, "highest_plasma_frequency_eV": 6.19, "resistivity_times_mean_free_path_along_best_axis_1e-16_ohm_m2": 12.1, "resistivity_times_mean_free_path_along_worst_axis_1e-16_ohm_m2": 22.0}, "ground_state": {"method": "r²SCAN", "program": "dft", "energy_above_hull_meV_per_atom": 45, "magnetic_order": "none"}, "notes_on_the_results": {"notes": ["The plasma frequency is 6.19 eV at 26° from the normal to the ab plane, 5.45 at 10° from [10−1] and 4.38 along b, with a root mean square of 5.39. On their own k-mesh, these sums have 0.31 states per eV and atom at the Fermi level.", "The resistivity times λ is 12.1 × 10⁻¹⁶ Ω m² at 18° from the normal to the ab plane, 15.0 at 18° from a and 22.0 along b, with a harmonic mean of 15.4."]}, "run_times": {"this_property": ["r²SCAN single point with band energies, 9 runs (11 atoms, 200 k-points): from 17 s (bands at 279 k-points) to 39 s (bands at 320 k-points) on 16 vCPUs, summing to 4.1 min.", "BoltzTraP2, band interpolation and Boltzmann transport, 4 runs (11 atoms, 5 bands): from 10 s (110 irreducible k-points) to 23 s (2,045 irreducible k-points) on 4 vCPUs (Intel Xeon), summing to 54 s.", "Together these used 70 vCPU-minutes."]}}